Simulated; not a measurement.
{"what": "Modifying a surface, as before an etch: N replaced by 3 Cl, on bare GaN(10-10)", "coverage": "1 exchange in the cell, which is 1.0 per nm², or 1/6 for each (1×1) cell of the unreconstructed face", "series": "The coverage changes, through 1, 2, 3 and 4 in the cell.", "method": "Plane-wave PAW DFT in our DFT code, with a smooth cutoff centred on 570 eV, a Γ-centred 2×2 mesh, a dipole correction, and Gaussian smearing of 0.02 eV, extrapolated to zero. Slabs and gases were relaxed in r²SCAN+rVV10. RPBE, rev-vdW-DF2 and HSE06 are single points on the r²SCAN+rVV10 structures and lattice, and of those only rev-vdW-DF2 has dispersion. The cell keeps the untreated lattice, so a modified layer can be strained. Energies have no zero-point, thermal or spin–orbit terms, and none is a barrier. Each slab's energy had a search for lower electronic states, spin-polarised ones included (a lighter one in HSE06). Each gas is the lowest of a few shapes, in each functional's own lowest spin, which needn't be the measured ground state.", "starting_surface": "Ga₄₈N₄₈, over 98.6 Å². The slab was cut from the bulk crystal, with 4 bilayers and a bare, relaxed back. The lowest 2 are held.", "search": "Basin hopping with short anneals, on the learned potentials PET-MAD-XS and PET-MAD-S (1.6), which have no spin, tried 5,368 structures, with the added atoms on the surface, in its bonds and beneath it. The lowest structures on like materials and with other added elements were also tried here, first on a learned potential. The surface's own atoms could move, but none was added or lost beyond the exchange, which fixes only the net composition. A structure didn't count if a molecule had come off, if two like added atoms had bonded, if one lay among the held atoms, or if it stood over 6 Å above the starting top. DFT calculated 12 of them and relaxed 5, with PET-MAD-S choosing the optimiser's steps. The lowest in this cell needn't be the real surface's form, nor one that it can reach.", "known_errors": "This surface's values haven't been checked against measurements. On elemental metals, r²SCAN+rVV10 overbound 14 measured adatoms by a mean 12% of their bonds (0.41 eV), and RPBE erred by 5%. Against nine measured enthalpies of reactions among main-group gases, the bare electronic energies were off by a mean 2% (0.16 eV) in r²SCAN+rVV10, 8% in RPBE, 5% in rev-vdW-DF2 and 2% in HSE06. Against four of tungsten's fluorides, which also lack spin–orbit coupling, r²SCAN+rVV10 overbound by a mean 7% (0.9 eV). Removal energies haven't been checked against measurements, and aren't etch rates. They can jump by several eV between coverages, with how well the hole heals. Of about 1,600 whose remaining atoms another calculation also reached, a fifth were over 10% lower with the rest in its lowest known form. RPBE's removal energies can be far below the others'. In one test each on Si, TiN and HfO₂, relaxing the slabs in RPBE at its own volume raised them by 1, 5 and 19% (up to 0.65 eV), which closed under a fifth of that difference. A second search, twice as hard and from another seed, ended over 0.05 eV a cell above or below the first in 3 of 78 plain overlayers, and in 33 of 76 rebuilt layers. Those 33 differed by a median 3% of the mean reaction energy (0.04 eV), and four by over 10%. On the same structures and one k-point, VASP differed from our DFT code by a mean 0.7% in both 173 reaction energies (0.01 eV) and 100 removal energies (0.03 eV). Lower structures can still have been missed. A rebuilt layer's shift of levels depends on the structure that its search ended in, which all the methods share. In 76 such layers a second search moved it by a mean 22% (0.24 eV) in r²SCAN+rVV10, and by up to 2 eV, with a change of sign. It moved 78 plain overlayers' shifts by a mean 4%, and seven of those by 0.05 to 0.5 eV.", "lowest_structure_in_r²SCAN+rVV10": "Back bonds broken in the cell, besides those of the atoms that were exchanged: 0. Added atoms that lie beneath a neighbour: 0. Atoms other than H, N, O, S and halogens that lie over 1.2 Å from the starting places that they best match: 1 Ga (up to 1.3 Å). New bonds among the surface's own atoms: 1 Ga–N.", "reaction_energies_eV (negative is downhill)": [{"reaction": "N(surface) + 3 HCl(g) → 3 Cl(surface) + NH₃(g)", "mean_from_the_starting_surface": {"r²SCAN+rVV10": -4.65, "RPBE": -3.48, "rev-vdW-DF2": -4.16, "HSE06": -4.21}, "methods_on_its_sign": "they agree"}, {"reaction": "N(surface) + 3/2 Cl₂(g) → 3 Cl(surface) + 1/2 N₂(g)", "mean_from_the_starting_surface": {"r²SCAN+rVV10": -6.54, "RPBE": -5.39, "rev-vdW-DF2": -5.9, "HSE06": -6.04}, "methods_on_its_sign": "they agree"}], "taking_off_an_atom": {"about": "The energy to take one atom of the surface into the gas, alone or with ligands from within 5 Å. PET-MAD-S ranked up to 12 unlike atoms that have enough within that reach, mostly with only their own and the nearest others, and DFT relaxed what the easiest of those left behind. That had no further search, so each value is an upper bound on its reaction's energy in this cell. A lone atom was taken from a modified site. Bonds and moves are net changes, since a like atom can drop into the hole. Only these products were tried.", "from_this_surface": [{"leaves_as": "GaCl₃(g)", "its_unpaired_electrons_in_r²SCAN+rVV10": 0, "energy_eV": {"r²SCAN+rVV10": 5.79, "RPBE": 3.52, "rev-vdW-DF2": 5.05, "HSE06": 4.93}, "methods_on_the_sign": "they agree", "bonds_cut": {"Ga–N": 3, "Ga–Cl": 3}, "its_ligands": "It had 1 of its 3 ligands, and took 2 from other atoms.", "atoms_tried": 3, "largest_move_of_the_rest_Å": 0.39}]}, "the_modified_layer": {"about": "All in r²SCAN+rVV10, as means over each group. For the surface's own atoms, two numbers are the values before and after the modification. Bonds are judged by distance. A back bond joins two of the starting surface's atoms, other than H and terminal groups, and counts as broken once it's 25% longer or another atom has gone into it. ICOHP (more negative for a stronger covalent bond, and not a bond energy) and the bond order ICOBI come from our DFT code's own, still provisional projection, and compare only between bonds of the same elements. Bader's charges are left out where their basins are in doubt. Löwdin's depend on the projection, and show only trends.", "added_atoms": [{"atoms": "2 Cl, bonded to 1 Ga", "height_over_those_Å": 2.1, "Bader_charge_e": -0.6, "Löwdin_charge_e": -0.25, "Cl–Ga": {"length_Å": 2.147, "ICOHP_eV": -7.24, "ICOBI": 0.92}}, {"atoms": "1 Cl, bonded to 2 Ga", "height_over_those_Å": 1.31, "Bader_charge_e": -0.61, "Löwdin_charge_e": -0.03, "Cl–Ga": {"length_Å": 2.285, "ICOHP_eV": -4.76, "ICOBI": 0.57}}], "lowest_and_highest_added_atom_over_the_starting_top_Å": [0.43, 2.36], "mean_distance_to_the_nearest_like_added_atom_Å": {"Cl": 3.31}, "the_surface's_atoms": [{"atoms": "4 Ga, bonded to 1 Cl of the added atoms", "rise_Å": 0.17, "Bader_charge_e": [1.62, 1.67], "change_of_Löwdin_charge_e": -0.07, "back_bonds_an_atom": {"before": 3.5, "kept": 2.8, "lost_in_the_exchange": 0.8, "new": {"N": 0.2}}, "kept_back_bonds": {"to": "N", "length_Å": [1.918, 1.939], "ICOHP_eV": [-5.96, -5.68], "ICOBI": [0.715, 0.678]}}], "broken_back_bonds_in_the_cell": 0}, "levels_eV": {"about": "The edges are the highest filled and lowest empty levels on the mesh, from the vacuum over the top face. The whole slab's are often states of its untreated back, so the upper half's take only levels with a third or more of their weight above about the starting slab's middle, and can jump by 1 eV or more as a level crosses that share. They are a thin slab's, which may be surface states, and aren't the bulk's ionisation energy or electron affinity.", "edges": {"r²SCAN+rVV10": {"before": {"whole_slab": [-5.87, -3.91], "upper_half": [-5.87, -3.91]}, "after": {"whole_slab": [-7.07, -4.99], "upper_half": [-7.07, -4.99]}}, "HSE06": {"before": {"whole_slab": [-6.27, -3.46], "upper_half": [-6.27, -3.46]}, "after": {"whole_slab": [-7.57, -4.63], "upper_half": [-7.57, -3.88]}}}, "rise_of_the_vacuum_level_over_the_held_atoms'_potential": {"r²SCAN+rVV10": 1.19, "RPBE": 1.2, "rev-vdW-DF2": 1.12, "HSE06": 1.29}}, "other_structures": {"others_that_r²SCAN+rVV10_relaxed_to_within_0.01_to_0.2_eV_a_cell": 0, "some_with_other_sites_or_bonds (which needn't be the next lowest)": [{"r²SCAN+rVV10_energy_above_this_one_eV_a_cell": 0.36, "added_atoms": "2 Cl bonded to 2 Ga; 1 Cl bonded to 1 Ga. Broken bonds of the surface's own: 0. New ones: 1."}, {"r²SCAN+rVV10_energy_above_this_one_eV_a_cell": 1.25, "added_atoms": "2 Cl bonded to 2 Ga; 1 Cl bonded to 1 Ga. Broken bonds of the surface's own: 2. New ones: 2."}]}, "structure": {"about": "Relaxed in r²SCAN+rVV10, in Cartesian Å, and without its 48 deepest atoms.", "cell": [[10.845, 0.0, 0.0], [-4.937, 9.095, 0.0], [0.0, 0.0, 29.0]], "added": ["Cl 8.54 0.92 13.49", "Cl 5.89 5.80 13.32", "Cl 7.28 3.24 11.56"], "others": ["Ga 8.69 0.64 11.38", "Ga 5.63 6.28 11.24", "N 2.03 6.25 11.13", "N 1.71 0.19 11.13", "N -0.76 4.76 11.12", "N 4.48 1.71 11.12", "N 4.72 7.95 10.96", "Ga -2.37 7.70 10.92", "Ga 2.88 4.67 10.92", "Ga 0.06 3.14 10.91", "Ga 5.39 0.15 10.91", "Ga 0.34 6.06 10.34", "Ga 2.78 1.50 10.34", "N -0.59 7.77 10.27", "N 1.86 3.21 10.27", "N -0.90 1.66 10.27", "N 7.15 0.15 10.27", "N 4.66 4.82 10.26", "N 7.38 6.29 10.26", "Ga -2.39 4.70 10.25", "Ga 5.42 3.05 10.25", "Ga -4.81 9.08 10.17", "Ga 3.06 7.47 10.17", "Ga 6.84 0.78 8.43", "Ga 9.57 2.27 8.43", "N 8.65 4.00 8.43", "N 5.90 2.50 8.43", "N 3.09 0.97 8.40", "N 0.62 5.51 8.40", "Ga -0.92 8.36 8.37", "Ga 1.54 3.81 8.37", "Ga 4.35 5.33 8.36", "Ga 7.12 6.83 8.36", "N -4.62 8.54 8.31", "N 3.41 7.01 8.31", "Ga -1.07 5.30 7.50", "Ga 4.19 2.27 7.50", "Ga 6.98 3.80 7.50", "N 0.44 2.48 7.50", "N 0.80 8.56 7.50", "N 8.51 0.97 7.49", "N -2.00 7.01 7.49", "N 3.26 3.98 7.49", "Ga 4.51 8.35 7.49", "Ga 1.41 0.78 7.48", "Ga 1.69 6.83 7.48", "N 6.05 5.50 7.47"]}, "run_times": ["r²SCAN+rVV10 relaxation of the starting surface in our DFT code, with other functionals' single points (96 atoms): 776 s on 16 vCPUs (AMD EPYC).", "r²SCAN+rVV10 relaxations of a gas in our DFT code, with other functionals' single points, 5 runs (2 to 4 atoms): 56 to 291 s each on 8 vCPUs (AMD EPYC).", "relaxations with the treatment undone, on the learned potential PET-MAD-S (1.6): 149 s on 16 vCPUs (AMD EPYC).", "HSE06 single points in our DFT code, from r²SCAN+rVV10's states, 2 runs (96 to 98 atoms): 29 to 51 s each on one H100.", "basin hopping on the learned potentials PET-MAD-XS and PET-MAD-S (1.6), 2 runs (98 atoms): 1,064 to 1,293 s each on 16 vCPUs (AMD EPYC).", "r²SCAN+rVV10 relaxations of a coverage's candidates in our DFT code, with other functionals' single points (98 atoms): 1,334 s on 16 vCPUs (Intel Xeon).", "relaxations with a learned potential, and not DFT, 2 runs (98 atoms): 1 s each on one shared H100.", "r²SCAN+rVV10 relaxations of the surfaces that products leave behind, in our DFT code, with other functionals' single points (94 atoms): 382 s on 16 vCPUs (AMD EPYC)."]}